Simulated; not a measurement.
{"formula": "Pd3Cu2Ga4", "space_group": "C2/m", "property": "orbital make-up of the electronic states", "method": {"name": "r²SCAN, with Löwdin's projections of the states", "program": "our DFT code", "known_error": "In our tests on 61 crystals, our DFT code and VASP agreed within 0.05 eV on a centre and 1 point on a share nine times in ten, but another choice of orbitals often changes a share by 10 to 60% of itself, and typically moves a centre by 0.1 eV, or by 0.3 for an early metal's d and 0.7 for a metal's p."}, "notes": ["Our DFT code projects the states on free atoms' orbitals, made orthogonal by Löwdin's method, and our own script averages over energy, so counts and shares are approximate.", "A shell's centre is the mean energy of the middle 80% of its filled states, over all its element's atoms, and its marks are the means around their 10% and 90% points. Its count includes its share of the bonds, so a formally empty shell has one too.", "Energies are from the Fermi level, and states are counted down to −12 eV, or −17 for Ga 4s and Ga 4p. A shell may have gaps between its marks, so its centre is a mean and needn't be a level. Weight in a distant band can pull a mark far out, and the centre too.", "Densities of states are of both spins, and are converged to about 5%, except beside narrow peaks and in dips. Those at the Fermi level are averaged over about 0.1 eV, so beside a steep edge they take in its tail.", "The rest of the states lies in shells that aren't named, such as most elements' outer s, or in no orbital, as between the atoms. Most metals' empty p shells aren't projected on, so their neighbours' counts and shares take in part of that weight."], "values": {"filled_shells": {"Pd 4d": {"electrons_per_atom": 9.3, "centre_eV": -3.58, "lower_mark_eV": -5.5, "upper_mark_eV": -1.8}, "Cu 3d": {"electrons_per_atom": 9.8, "centre_eV": -3.0, "lower_mark_eV": -4.3, "upper_mark_eV": -2.0}, "Ga 4s": {"electrons_per_atom": 1.1, "centre_eV": -6.79, "lower_mark_eV": -10.1, "upper_mark_eV": -1.2}, "Ga 4p": {"electrons_per_atom": 2.2, "centre_eV": -4.13, "lower_mark_eV": -8.5, "upper_mark_eV": -0.7}}, "states_at_the_fermi_level_per_eV_per_atom": 0.31, "mean_states_per_eV_per_atom_in_ranges_from_the_fermi_level": {"−1.5 to 0 eV": 0.41, "−0.3 to 0 eV": 0.33, "0 to 0.3 eV": 0.29, "0 to 1.5 eV": 0.25}, "shares_at_the_fermi_level_percent": {"Ga 4p": 46, "Pd 4d": 21, "Ga 4s": 13, "Cu 3d": 8, "the rest": 12}, "states_at_the_fermi_level_per_eV_per_atom_of_its_element": {"Pd 4d": 0.19, "Cu 3d": 0.11, "Ga 4s": 0.091, "Ga 4p": 0.32}}, "structure": {"cell": {"a": 12.963, "b": 3.092, "c": 8.465, "beta": 131.3}, "sites": [["Pd", "2a", 0, 0, 0], ["Pd", "4i", 0.3528, 0, 0.3188], ["Cu", "4i", 0.3094, 0, 0.6534], ["Ga", "4i", 0.0359, 0, 0.3519], ["Ga", "4i", 0.3361, 0, 0.9898]], "relaxed_in": "r²SCAN", "starting_structure": "a calculated one from the Alexandria database"}, "ground_state": {"method": "r²SCAN", "program": "our DFT code", "energy_above_hull_meV_per_atom": 93, "magnetic_order": "none"}, "notes_on_the_results": {"notes": ["Within 1.5 eV of the Fermi level the density of states, per eV and atom and averaged over about 0.1 eV, is highest (0.54) at −1.15 eV. Within 1.5 eV of the Fermi level it is lowest (0.21) at +0.90 eV."]}, "run_times": {"this_property": ["Our DFT code, r²SCAN single point with density of states (9 atoms, 12×12×12 k-mesh, 23×23×23 k-mesh for the density of states): 4.3 min on 16 vCPUs (Intel Xeon)."]}}